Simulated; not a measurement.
{"formula": "TlSr2PuBr8", "space_group": "P2/m", "property": "electric field gradients and quadrupole couplings", "method": {"name": "r²SCAN+U (U = 1 eV on Pu)", "program": "dft", "known_error": "In our tests on 74 crystals, none a known magnet or with a U, 83 quadrupole couplings lay typically 10% from the measured ones, but small ones can be far off, and in four salts with nearly degenerate d orbitals Fe's Mössbauer splittings were mostly 1.6 to 3 times too large."}, "notes": ["The gradients are for atoms at rest. Vzz is the tensor's principal value of largest size. A coupling is the size of eQVzz/h, for the isotope's tabulated quadrupole moment Q (Stone, IAEA, INDC(NDS)-0833, 2021). A site's number counts its element's sites in the structure's order.", "Spin–orbit coupling is left out, which can move the gradients at and beside Tl and Pu. In our tests it moved some heavy elements' by next to nothing, and Bi's in Bi₂Se₃ by over half.", "We haven't compared a gradient at Tl with measurement, so the known error doesn't cover it.", "The gradients are those of the magnetic state, whose order, uneven filling of the orbitals or slight distortion can give a site a gradient or an asymmetry that the structure's symmetry forbids. Where it makes a site's atoms differ, the largest is given. An NQR line leaves out the hyperfine field of that order, which would split it.", "The remaining notes are on the crystal's structure and ground state.", "r²SCAN+U can choose the wrong magnetic order, or give one to a crystal that really has none."], "caution": "Some of these results are doubtful; see the notes after them.", "structure": {"cell": {"a": 6.909, "b": 9.377, "c": 7.164, "beta": 89.93}, "sites": [["Tl", "1a", 0, 0, 0], ["Sr", "2l", 0.5, 0.2475, 0.5], ["Pu", "1b", 0, 0.5, 0], ["Br", "2m", 0.2612, 0, 0.3685], ["Br", "2n", 0.2526, 0.5, 0.3349], ["Br", "4o", 0.2439, 0.2819, 0.8479]], "relaxed_in": "r²SCAN+U (U = 1 eV on Pu)", "starting_structure": "a calculated one from the Alexandria database"}, "values": {"sites": {"Tl": {"Vzz_1e21_V_per_m2": 7.36, "asymmetry": 0.99}, "Sr": {"Vzz_1e21_V_per_m2": -2.27, "asymmetry": 0.74, "isotope": "87Sr", "quadrupole_coupling_size_MHz": 16.8, "highest_NQR_line_MHz": 2.67}, "Pu": {"Vzz_1e21_V_per_m2": null}, "Br1": {"Vzz_1e21_V_per_m2": -6.75, "asymmetry": 0.25, "Vzz_axis": "at 77° to its shortest bond (to Sr)", "isotope": "79Br", "quadrupole_coupling_size_MHz": 50.4, "highest_NQR_line_MHz": 25.4}, "Br2": {"Vzz_1e21_V_per_m2": -10.9, "asymmetry": 0.89, "Vzz_axis": "at 83° to its shortest bond (to Pu)", "isotope": "79Br", "quadrupole_coupling_size_MHz": 81.1, "highest_NQR_line_MHz": 45.6}, "Br3": {"Vzz_1e21_V_per_m2": 10.2, "asymmetry": 0.87, "Vzz_axis": "at 13° to its shortest bond (to Pu)", "isotope": "79Br", "quadrupole_coupling_size_MHz": 76.0, "highest_NQR_line_MHz": 42.5}}}, "ground_state": {"method": "r²SCAN+U", "program": "dft", "energy_above_hull_meV_per_atom": 50, "magnetic_order": "ferromagnetic", "kind_of_order_is_decided_in_this_method": false}, "notes_on_the_results": {"notes": ["In 10²¹ V/m², Vzz comes out as +17.8 (asymmetry 0.58) at Pu. That isn't given as a value, since the f shell may be partly filled, and this calculation can't be relied on for which of its orbitals are filled.", "By Löwdin's projections, Br1's p orbital along the axis of Vzz holds 1.87 electrons, and the two across it 1.80 each on average; Br2's p orbital along the axis of Vzz holds 1.86 electrons, and the two across it 1.78 each on average; Br3's p orbital along the axis of Vzz holds 1.74 electrons, and the two across it 1.82 each on average. These counts move charge from anions to cations, so they compare only between sites with like neighbours, and to about 0.03 electron. In our tests an imbalance of under 0.2 electron followed the gradient poorly.", "Where the asymmetry is near 1, Vzz's sign and axis say little.", "The remaining notes are on the crystal's structure and ground state.", "The ground state's moments on plutonium are the spins alone, without the orbital moments that spin–orbit coupling brings. The real moments on plutonium, and their order, may be quite different, or they may vanish.", "The magnetic order is undecided, since the lowest states are too close to rank with confidence.", "The gap depends on the order: in r²SCAN+U and on the same k-points, another state, with opposed spins and no net moment, has a gap that is 0.08 eV wider.", "The electrons with a U may settle in several states, and this is the lowest that a search found in this cell."]}, "run_times": {"this_property": ["r²SCAN+U single point with electric field gradients (12 atoms, 96 k-points, spin-polarised): 72 s on 16 vCPUs (Intel Xeon).", "r²SCAN+U single point (12 atoms, 96 k-points, spin-polarised): 86 s on 16 vCPUs (Intel Xeon).", "Together these used 42 vCPU-minutes."]}}